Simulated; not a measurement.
{"formula": "Au3Sb", "space_group": "Pm-3m", "property": "Bader charges", "method": {"name": "r²SCAN, with Bader's analysis of the density", "program": "our DFT code", "known_error": "In our tests on over 100 crystals, our DFT code's and VASP's mean charges of an element differed by 0.01 e in the median, and by about 0.3 e at most, in perchlorates, where our DFT code's match a calculation with all the electrons."}, "notes": ["A Bader charge is not an oxidation state: in a salt it's usually smaller, and in an alloy it also counts how the atoms share the space.", "Our own script averages the atoms' charges, and gives any maximum of the density on a bond between two like atoms of a non-metal or metalloid to those atoms.", "Electrons between the atoms, as in an electride, count as an atom's unless the density has a maximum there.", "The values leave out spin–orbit coupling."], "values": {"mean_charges_e": {"Au": -0.2, "Sb": 0.59}, "mean_basin_volumes_Å3": {"Au": 19.5, "Sb": 19.4}}, "structure": {"cell": {"a": 4.269}, "sites": [["Au", "3c", 0, 0.5, 0.5], ["Sb", "1a", 0, 0, 0]], "relaxed_in": "r²SCAN", "starting_structure": "a calculated one from the Alexandria database"}, "ground_state": {"method": "r²SCAN", "program": "our DFT code", "energy_above_hull_meV_per_atom": 144, "magnetic_order": "none"}, "notes_on_the_results": {"notes": ["The remaining notes are on the crystal's structure and ground state.", "Another structure of this formula, one from Alexandria in space group Pnma, lies 74 meV per atom below the crystal."]}, "run_times": {"this_property": ["Our DFT code, r²SCAN single point with Bader charges (4 atoms, 2,916 k-points): 13 s on 4 vCPUs (Intel Xeon)."]}}